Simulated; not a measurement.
{"formula": "ScTiCu4GaAl", "space_group": "P4/mmm", "property": "relaxed structure and formation energy", "method": {"name": "r²SCAN", "program": "dft", "known_error": "On alloys and other crystals with few anions or none in our tests, it missed measured formation enthalpies by 0.05 eV per atom and volumes by 1.5% on average. Its competing phases and elements may have used any of our builds. Put on one zero, their energies agreed within 0.13 meV per atom in nine of ten, but about one magnetic run in fifty ended in another state."}, "notes": ["A learned potential took the relaxation's first steps, and DFT finished it. No distortion of lower symmetry was looked for, except any that an order of spins or orbitals brings, so the crystal may be unstable against one.", "The hull is built from a list of measured and predicted phases of these elements, in the same method. Most of those were relaxed by a learned potential and then loosely by DFT, which in a few left the potential's cell as it was.", "In our tests the cohesive energies of 22 transition metals missed by 0.4 eV per atom on average, and a compound carries its elements' errors in proportion.", "The states at the Fermi level are averaged over about 0.1 eV.", "Our list of phases has no other structure of this formula, so none was compared."], "values": {"formation_energy_eV_per_atom": -0.372, "energy_above_hull_meV_per_atom": 7, "cohesive_energy_eV_per_atom": 4.21, "band_gap_eV": 0.0, "states_at_fermi_level_per_eV_per_atom": 0.25, "unenhanced_sommerfeld_coefficient_mJ_per_K2_per_mol_of_atoms": 0.59, "density_g_per_cm3": 6.63, "volume_Å3_per_atom": 13.88, "magnetic_order": "none", "dimensions_of_bonding": 3, "is_polar": false, "nearest_neighbours_Å": {"Cu–Al": 2.57, "Ti–Cu": 2.57, "Cu–Ga": 2.67, "Sc–Cu": 2.67}, "neighbours": {"Sc": "8 Cu at 2.67 Å, 4 Ga at 3.02 Å and 2 Al at 3.05 Å", "Ti": "8 Cu at 2.57 Å, 4 Al at 3.02 Å and 2 Ga at 3.05 Å", "Cu": "2 Ti at 2.57 Å, 2 Al at 2.57 Å, 2 Sc at 2.67 Å, 2 Ga at 2.67 Å and 5 Cu (1 at 2.88 and 4 at 3.02 Å)", "Ga": "8 Cu at 2.67 Å, 4 Sc at 3.02 Å and 2 Ti at 3.05 Å", "Al": "8 Cu at 2.57 Å, 4 Ti at 3.02 Å and 2 Sc at 3.05 Å"}, "lowest_mixture_of_other_formulas": [{"formula": "Cu2TiAl", "space_group": "Fm-3m", "share_of_atoms": 0.5, "formation_energy_eV_per_atom": -0.337, "structure_is_from": "the Materials Project"}, {"formula": "ScCuGa", "space_group": "Imm2", "share_of_atoms": 0.375, "formation_energy_eV_per_atom": -0.561, "structure_is_from": "Alexandria"}, {"formula": "Cu", "share_of_atoms": 0.125}], "energy_above_that_mixture_meV_per_atom": 7}, "structure": {"cell": {"a": 4.268, "c": 6.097}, "sites": [["Sc", "1a", 0, 0, 0], ["Ti", "1d", 0.5, 0.5, 0.5], ["Cu", "4i", 0, 0.5, 0.2637], ["Ga", "1c", 0.5, 0.5, 0], ["Al", "1b", 0, 0, 0.5]], "relaxed_in": "r²SCAN", "before_relaxation": {"source": "a calculated one from the Open Quantum Materials Database", "space_group": "P4/mmm", "cell": {"a": 4.289, "c": 6.165}, "sites": [["Sc", "1a", 0, 0, 0], ["Ti", "1d", 0.5, 0.5, 0.5], ["Cu", "4i", 0, 0.5, 0.2632], ["Ga", "1c", 0.5, 0.5, 0], ["Al", "1b", 0, 0, 0.5]]}}, "notes_on_the_results": {"notes": ["The formation energy is relative to hcp Sc (ferromagnetic in r²SCAN, unlike the real metal; the moments lower that metal by about 40 meV per Sc atom), ω-Ti (lower in r²SCAN than its usual form), fcc Cu, α-Ga and fcc Al.", "No lower state came from starting with parallel or opposed spins."]}, "run_times": {"relaxation_and_ground_state": ["The learned potential PET-MAD, first guess at the structure, which DFT may not use (8 atoms): 8 s on 4 vCPUs (AMD EPYC).", "r²SCAN single point, 11 runs: from 9 s (8 atoms, 256 k-points, light settings) to 31 s (16 atoms, 128 k-points, spin-polarised, light settings) on 4 vCPUs, summing to 3.0 min.", "r²SCAN relaxation (8 atoms, 360 k-points, 5 steps): 18 s on 4 vCPUs (AMD EPYC).", "r²SCAN relaxation (8 atoms, 768 k-points, 5 steps): 10 s on 16 vCPUs (AMD EPYC).", "r²SCAN single point with band energies (8 atoms, 392 k-points, bands at 193 k-points): 13 s on 4 vCPUs (AMD EPYC).", "Together these used 17 vCPU-minutes."]}}